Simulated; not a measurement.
{"material": "AlN with Ca on 8.33% of the cation sites and Si on 8.33% of the cation sites, as a (0001) film at 0% biaxial strain", "series": ["AlN with 4 X on cation sites and 4 Si on cation sites, in a cell of 48 formula units, as a film at 0% strain: the element X changes", "AlN with 4 Ca on cation sites and 4 X on cation sites, in a cell of 48 formula units, as a film at 0% strain: the element X changes", "AlN with n Ca on cation sites and n Si on cation sites, in a cell of 48 formula units, as a film at 0% strain: the number n changes", "AlN with 4 Ca on cation sites and 4 Si on cation sites, in a cell of 48 formula units, as a film: the strain changes"], "method": "Plane-wave PAW DFT in our DFT code, with static nuclei, in a neutral periodic cell of 48 formula units, Al40Ca4Si4N48. Structures were searched with the learned potential PET-MAD, which also proposed the steps, and relaxed on r²SCAN+rVV10's forces at the k-point (¼, ¼, ¼). Values in r²SCAN, PBEsol and LDA are each relaxed again in that functional, on its own lattice, and HSE06's are single points on the r²SCAN+rVV10 structures. Energies, gaps and charges are taken on four k-points that include Γ, after a search for lower electronic states, which also tries spin in the main method, and in the others if the gap is narrow. A gap is between the last filled and the first empty level there, a defect's included. The smooth cutoff is centred at 570 eV, or 510 eV in HSE06. The film is a bulk cell with no surfaces, whose plane is held at this strain from the same composition's stress-free wurtzite phase (positive is tensile). Its height is free. The cations are in one fixed quasi-random arrangement. Coordinations are Hoppe's effective ones, with their weighted bond lengths. The layered structure is the wurtzite's own cell, relaxed with each column's mean buckling held at zero, so it needn't be a minimum. Two cells' levels are lined up by the mean electrostatic potential at their N atoms. There is no vibrational, surface or interface energy.", "known_errors": ["The checks against measurements give mean differences, for r²SCAN+rVV10 unless another method is named. Our marks were set beforehand. A value's is in brackets, and changes between compositions or stresses have to be within 50% of their size, with 80% going the right way.", "The lattice constant a, against AlScN and GaScN films: 0.8% off on 13 values (mark 1%); the changes are 31% off; 9 of 9 go the right way. This met our marks.", "The ratio c/a, against AlScN, AlBN, GaScN and ZnMgO films: 0.9% off on 20 values (mark 1.5%); the changes are 33% off; 12 of 12 go the right way. This met our marks.", "The HSE06 gap, against AlScN, AlBN, AlYN and ZnMgO films: 12% off on 13 values (mark 10%); the changes are 39% off; 7 of 8 go the right way. This missed our marks.", "The dopant's share past which rock salt is lower than wurtzite, against where it first appears in films: 33% off on 4 values (mark 25%). This missed our marks. It's 49% against 35 to 40% in AlScN, 37% against 58% in ZnMgO, and 19% against 30% in AlCrN.", "Other dopants weren't checked, nor the effects of vacancies or strain.", "VASP's r²SCAN+rVV10 differs by 1% on 7 energies (of 339 meV per formula unit on average).", "In undoped crystals, on 33 energies (of 350 meV per formula unit on average), the differences from the RPA are 3% for r²SCAN+rVV10, 5% for r²SCAN, 9% for PBEsol, 6% for LDA and 4% for HSE06.", "A doped cell's stress-free phases are searched twice, the second time harder. So a lower form may remain.", "Another quasi-random arrangement of the dopants changed 36 energies between phases by 5% on average, and 27 meV per formula unit at most."], "energy_over_the_wurtzite_phase_meV_per_formula_unit": {"layered hexagonal (held flat)": {"r²SCAN+rVV10": 467.5, "r²SCAN": 472.4, "PBEsol": 419.6, "LDA": 426.3, "HSE06": 464.1, "methods_agree_on_the_sign": "yes"}}, "lowest_of_these": {"r²SCAN+rVV10": "wurtzite", "r²SCAN": "wurtzite", "PBEsol": "wurtzite", "LDA": "wurtzite", "HSE06": "wurtzite"}, "changes": {"from": "AlN with Ca on 8.33% of the cation sites and Si on 8.33% of the cation sites, stress-free", "the layered hexagonal (held flat) phase's energy over the wurtzite phase's, in meV per formula unit": {"r²SCAN+rVV10": 223.0, "r²SCAN": 217.5, "PBEsol": 220.4, "LDA": 231.5, "HSE06": 222.6, "methods_agree_on_the_sign": "yes"}, "the wurtzite phase's gap, in eV": {"r²SCAN+rVV10": 0.0, "r²SCAN": 0.0, "PBEsol": 0.0, "LDA": 0.0, "HSE06": 0.0, "methods_agree_on_the_sign": "too close to tell"}, "the wurtzite phase's last filled and first empty levels, in eV": {"HSE06": [0.0, 0.0]}}, "phases": {"wurtzite": {"search": "PET-MAD relaxed 17 starts, of which 17 kept this phase, and r²SCAN+rVV10 refined 1.", "r²SCAN+rVV10": {"a_A": 3.141, "c_A": 5.034, "c_over_a": 1.603, "mean_u": 0.3816, "least_and_most_buckling_of_a_column_A": [0.37, 0.72], "volume_per_cation_site_A3": 21.5, "by_element": {"Al": {"coordination": 3.9, "bond_A": 1.892, "bader_charge_e": 2.5}, "Ca": {"coordination": 4.0, "bond_A": 2.22, "bader_charge_e": 1.42}, "Si": {"coordination": 3.9, "bond_A": 1.786, "bader_charge_e": 3.13}, "N": {"coordination": 3.7, "bond_A": 1.883, "bader_charge_e": -2.46}}, "mean_stress_in_the_plane_GPa": 0.0}, "r²SCAN": {"a_A": 3.145, "c_A": 5.041}, "PBEsol": {"a_A": 3.149, "c_A": 5.04}, "LDA": {"a_A": 3.124, "c_A": 4.999}, "gap_eV": {"r²SCAN+rVV10": 3.6, "r²SCAN": 3.6, "PBEsol": 2.96, "LDA": 3.19, "HSE06": 4.39}}, "layered hexagonal (held flat)": {"r²SCAN+rVV10": {"a_A": 3.141, "c_A": 4.475, "c_over_a": 1.425, "mean_u": 0.5, "least_and_most_buckling_of_a_column_A": [0.0, 0.0], "volume_per_cation_site_A3": 19.12, "by_element": {"Al": {"coordination": 3.5, "bond_A": 1.826, "bader_charge_e": 2.52}, "Ca": {"coordination": 4.4, "bond_A": 2.123, "bader_charge_e": 1.34}, "Si": {"coordination": 3.6, "bond_A": 1.754, "bader_charge_e": 3.17}, "N": {"coordination": 3.3, "bond_A": 1.823, "bader_charge_e": -2.48}}, "mean_stress_in_the_plane_GPa": -32.6}, "r²SCAN": {"a_A": 3.145, "c_A": 4.493}, "PBEsol": {"a_A": 3.149, "c_A": 4.462}, "LDA": {"a_A": 3.124, "c_A": 4.412}, "gap_eV": {"r²SCAN+rVV10": 3.56, "r²SCAN": 3.55, "PBEsol": 2.94, "LDA": 3.14, "HSE06": 4.26}, "last_filled_and_first_empty_levels'_shifts_from_the_wurtzite_phase_eV": {"HSE06": [0.79, 0.66]}}}, "r²SCAN+rVV10_structure_of_the_wurtzite_phase": {"cell_A": [[9.422, 0.0, 0.0], [0.0, 10.88, 0.0], [0.0, 0.0, 10.068]], "fractional_positions": {"Al": "0.0003 0.9979 0.9997; 0.1654 0.2490 0.9964; 0.0001 0.1675 0.2482; 0.1616 0.4126 0.2518; 0.9989 0.9994 0.4998; 0.1662 0.2535 0.5005; 0.9967 0.1675 0.7488; 0.1647 0.4124 0.7443; 0.0027 0.4991 0.9959; 0.1678 0.7487 0.0054; 0.9973 0.6636 0.2533; 0.1645 0.9175 0.2482; 0.9995 0.5019 0.5030; 0.1535 0.7519 0.4987; 0.9985 0.6681 0.7502; 0.1586 0.9172 0.7575; 0.3324 0.9950 0.9933; 0.5000 0.2555 0.0081; 0.3314 0.1690 0.2452; 0.4988 0.4170 0.2398; 0.4949 0.2516 0.4944; 0.3330 0.1596 0.7548; 0.3275 0.5012 0.0135; 0.4982 0.7415 0.0036; 0.5053 0.9199 0.2519; 0.5106 0.7500 0.4961; 0.5017 0.9126 0.7546; 0.8313 0.2597 0.9933; 0.6657 0.1671 0.2564; 0.6684 0.9982 0.5031; 0.8341 0.2484 0.4987; 0.6651 0.1693 0.7413; 0.8368 0.4201 0.7472; 0.6716 0.5034 0.0041; 0.8363 0.7474 0.9955; 0.8314 0.9200 0.2574; 0.6685 0.5012 0.4968; 0.8356 0.7514 0.5026; 0.6752 0.6696 0.7460; 0.8406 0.9143 0.7473", "Ca": "0.3328 0.0042 0.5031; 0.5039 0.4088 0.7601; 0.3334 0.6698 0.7489; 0.6699 0.0074 0.9860", "Si": "0.3313 0.6617 0.2538; 0.3289 0.4949 0.4939; 0.8371 0.4171 0.2523; 0.6717 0.6653 0.2551", "N": "0.9959 0.0010 0.1893; 0.1628 0.2521 0.1848; 0.0002 0.1689 0.4372; 0.1663 0.4233 0.4374; 0.0000 0.0057 0.6886; 0.1646 0.2458 0.6914; 0.9952 0.1678 0.9410; 0.1693 0.4163 0.9390; 0.9907 0.4947 0.1924; 0.1745 0.7411 0.1998; 0.9940 0.6616 0.4379; 0.1431 0.9057 0.4277; 0.0022 0.4999 0.6904; 0.1412 0.7629 0.6809; 0.0040 0.6629 0.9453; 0.1633 0.9133 0.9505; 0.3344 0.9979 0.1919; 0.5028 0.2492 0.1955; 0.3277 0.1952 0.4243; 0.4938 0.4268 0.4362; 0.3293 0.9929 0.7247; 0.4935 0.2225 0.6737; 0.3355 0.1695 0.9468; 0.4984 0.4259 0.9898; 0.3244 0.5064 0.2048; 0.5032 0.7314 0.2018; 0.3324 0.6575 0.4341; 0.5214 0.9047 0.4318; 0.3146 0.4856 0.6588; 0.5277 0.7583 0.6760; 0.3302 0.6620 0.9710; 0.4822 0.8965 0.9409; 0.6704 0.0036 0.2080; 0.8311 0.2643 0.1916; 0.6676 0.1696 0.4429; 0.8354 0.4155 0.4277; 0.6717 0.9998 0.6987; 0.8348 0.2551 0.6855; 0.6627 0.2044 0.9240; 0.8361 0.4244 0.9388; 0.6829 0.5063 0.2012; 0.8232 0.7455 0.1937; 0.6732 0.6635 0.4274; 0.8342 0.9161 0.4455; 0.6898 0.5110 0.6771; 0.8373 0.7498 0.6886; 0.6680 0.6650 0.9408; 0.8591 0.9017 0.9308"}}, "run_times": ["one phase's search with PET-MAD, and its r²SCAN+rVV10 relaxations in our DFT code, 2 runs (96 atoms): 128 to 129 s each on 8 vCPUs (AMD EPYC).", "one phase's r²SCAN+rVV10 relaxations in our DFT code as a clamped film, with starts and steps from PET-MAD (96 atoms): 113 s on 8 vCPUs (AMD EPYC).", "one route's r²SCAN+rVV10 relaxations and elastic bands in our DFT code, with starts and steps from PET-MAD (96 atoms): 871 s on 8 vCPUs (Intel Xeon).", "r²SCAN+rVV10 single points in our DFT code, with a search for lower electronic states and Bader charges (96 atoms): 420 s on 8 vCPUs (Intel Xeon).", "the phases, bands and saddle relaxed again in r²SCAN, in our DFT code, with steps from PET-MAD (96 atoms): 839 s on 8 vCPUs (Intel Xeon).", "r²SCAN single points in our DFT code, with a search for lower electronic states (96 atoms): 44 s on 8 vCPUs (AMD EPYC).", "the phases, bands and saddle relaxed again in PBEsol, in our DFT code, with steps from PET-MAD (96 atoms): 620 s on 8 vCPUs (Intel Xeon).", "PBEsol single points in our DFT code, with a search for lower electronic states (96 atoms): 43 s on 8 vCPUs (AMD EPYC 9755).", "the phases, bands and saddle relaxed again in LDA, in our DFT code, with steps from PET-MAD (96 atoms): 573 s on 8 vCPUs (AMD EPYC).", "LDA single points in our DFT code, with a search for lower electronic states (96 atoms): 56 s on 8 vCPUs (Intel Xeon).", "HSE06 single points in our DFT code, with a search for lower electronic states (96 atoms): 22 s on one H100."]}